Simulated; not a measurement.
{"formula": "CuAlTe2", "space_group": "I-42d", "property": "lattice thermal conductivity", "of": {"temperature_K": 600}, "method": {"name": "the phonons' Boltzmann equation with three-phonon, four-phonon and isotope scattering, and wave-like tunnelling between branches, on forces from r²SCAN+rVV10", "program": "The DFT code, phono3py 4.13 and FourPhonon 1.3, with our own scripts for the force constants", "known_error": "In our test of r²SCAN near 300 K on 44 crystals that are bonded in three dimensions, it lay typically 13% above single crystals' measured values and 50% above polycrystals', and one in ten was off by a factor of 2."}, "notes": ["The conductivity is a mean over directions, for the perfect lattice as it is at 0 K, whether or not that survives to this temperature.", "The force constants were fitted to the forces in 140 randomly displaced supercells, with Born charges found by perturbation theory with r²SCAN.", "The strongest bonds set the cubic forces' share, which says little of a loosely held atom.", "The carriers' medians are weighted by the heat that each mode carries, and that of the free path needn't be the product of the other two. These medians follow whichever modes still carry the heat, so more scattering can raise them.", "Branches are counted from the lowest at each wavevector.", "The phonons' mesh has 1,210 wavevectors, and a listed mode's share of the heat is that of all its equivalent wavevectors together. The modes nearest Γ also stand for the longer waves that the mesh misses, so their shares, and those of the lowest frequencies, depend on the mesh. The four-phonon rates are sampled at random, so the lifetime and share of a mode that is scattered mostly that way can be far off.", "Tunnelling between branches is in the conductivity, and is left out of the shares of the heat and of the medians. Tunnelling isn't calculated again for any figure in grains, with one isotope or without four-phonon scattering.", "The grains' walls are taken to scatter every phonon.", "Wavevectors q are in the reciprocal axes of the conventional cell.", "The values leave out spin–orbit coupling.", "The remaining notes are on the crystal's structure and ground state.", "r²SCAN+rVV10 puts Cu's and Ag's filled d levels too high, so such a compound's gap is typically 0.6 to 1.1 eV too narrow, and can close.", "With spin–orbit coupling a gap in r²SCAN+rVV10 is usually too narrow, so it needn't be nearer the real one than the gap without."], "structure": {"cell": {"a": 6.015, "c": 11.953}, "sites": [["Cu", "4a", 0, 0, 0], ["Al", "4b", 0, 0, 0.5], ["Te", "8d", 0.2408, 0.25, 0.125]], "relaxed_in": "r²SCAN+rVV10", "starting_structure": "a calculated one from the Materials Project"}, "values": {"conductivity_W_per_m_K": 4.7, "conductivity_by_axis_W_per_m_K": {"a": 4.7, "b": 4.7, "c": 4.7}, "isotopically_pure_conductivity_W_per_m_K": 4.7, "conductivity_in_100_nm_grains_W_per_m_K": 2.5, "lattice_thermal_diffusivity_mm2_per_s": 3.1, "isochoric_heat_capacity_MJ_per_m3_K": 1.51, "heat_carriers": {"median_free_path_nm": 89, "median_speed_km_per_s": 2.1, "median_lifetime_ps": 39, "percent_of_heat_capacity_that_carries_half_the_heat": 0.79}, "frequency_below_which_heat_is_carried_cm-1": {"50%": 32, "90%": 80}, "percent_of_heat_by_frequency_cm-1": {"0 to 20": 25, "20 to 40": 37, "40 to 60": 18, "60 to 80": 10, "80 to 100": 4, "100 to 120": 3, "over 120": 3}, "percent_of_heat_by_branch": {"1": 32, "2": 27, "3": 19, "4": 2, "5": 4, "6": 3, "7 to 24": 13}, "modes_that_carry_the_most_heat": [{"branch": 3, "at": "q = (1/11, 0, 0)", "equivalent_wavevectors": 4, "frequency_cm-1": 20, "speed_km_per_s": 3.9, "lifetime_ps": 120, "percent_of_heat": 4.3}, {"branch": 3, "at": "q = (1/11, 0, 1/5)", "equivalent_wavevectors": 8, "frequency_cm-1": 32, "speed_km_per_s": 4.1, "lifetime_ps": 46, "percent_of_heat": 3.4}, {"branch": 2, "at": "q = (1/11, 0, 0)", "equivalent_wavevectors": 4, "frequency_cm-1": 13, "speed_km_per_s": 2.5, "lifetime_ps": 210, "percent_of_heat": 3.2}, {"branch": 1, "at": "q = (1/11, 0, 0)", "equivalent_wavevectors": 4, "frequency_cm-1": 12, "speed_km_per_s": 2.4, "lifetime_ps": 200, "percent_of_heat": 2.9}, {"branch": 2, "at": "q = (1/11, 0, 1/5)", "equivalent_wavevectors": 8, "frequency_cm-1": 20, "speed_km_per_s": 2.5, "lifetime_ps": 96, "percent_of_heat": 2.8}, {"branch": 3, "at": "q = (0, 0, 1/5)", "equivalent_wavevectors": 2, "frequency_cm-1": 22, "speed_km_per_s": 3.9, "lifetime_ps": 120, "percent_of_heat": 2.6}, {"branch": 1, "at": "q = (1/11, 0, 1/5)", "equivalent_wavevectors": 8, "frequency_cm-1": 13, "speed_km_per_s": 1.7, "lifetime_ps": 180, "percent_of_heat": 2.3}, {"branch": 1, "at": "q = (2/11, 1/11, 1/5)", "equivalent_wavevectors": 16, "frequency_cm-1": 25, "speed_km_per_s": 2.0, "lifetime_ps": 74, "percent_of_heat": 2.0}], "heat_capacity_weighted_anharmonic_linewidth_percent_of_frequency": 3.0, "that_linewidth_without_four_phonon_scattering_percent": 0.9, "cubic_forces_at_classical_thermal_displacements_percent_of_harmonic": 29, "four_phonon_percent_of_heat_carrying_phonons_scattering": 28, "tunnelling_percent_of_conductivity": 3}, "ground_state": {"method": "r²SCAN+rVV10", "program": "dft", "energy_above_hull_meV_per_atom": 0, "magnetic_order": "none"}, "notes_on_the_results": {"notes": ["The conductivity would be 45% higher without four-phonon scattering, and 1% lower in the relaxation-time approximation.", "Our own correction for the longest sound waves, which phono3py's mesh samples poorly, gives 13% of the conductivity.", "A separate calculation of its harmonic spectrum, by frozen waves, found no imaginary mode at its own wavevectors."]}, "run_times": {"this_property": ["Drawing of randomly displaced supercells: 1 s on 4 vCPUs (AMD EPYC).", "r²SCAN+rVV10 single point, 140 runs: from 14 s (24 atoms, 12 k-points) to 1.7 min (40 atoms, 9 k-points) on 16 vCPUs, summing to 74 min.", "r²SCAN+rVV10 single point, 4 runs (24 atoms, 9 k-points): 41 to 47 s each on 4 vCPUs (AMD EPYC), summing to 2.9 min.", "r²SCAN DFPT permittivity and Born charges with their ground state (8 atoms, 75 k-points, 288-point k-mesh for the field's response in a reduced basis): 7.4 min on 4 vCPUs (AMD EPYC).", "phono3py and FourPhonon, phonon Boltzmann transport with three-phonon scattering and randomly sampled four-phonon processes, after a fit of force constants to given forces (8 atoms, 1,210 three-phonon q-points): 3.1 min on 16 vCPUs (AMD EPYC).", "Together these used 21 vCPU-hours."]}}